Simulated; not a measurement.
{"series": "Binding of C₃H₂O₄²⁻, to give M(I) with 2 × malonate, at a net charge of −3", "what_changes": "the element M", "about": "These values are gathered from the members' own records, and the series may have further members that aren't given here. A pair of members is compared in the methods that have both. The methods disagree on it if two put it in opposite orders, each by more than any stated margin, and it's otherwise too close to tell if one is within that margin. Signs are counted likewise. A percentage is null where the mean size is within the margin. Agreement between methods doesn't show that they're right.", "quantities": [{"quantity": "log₁₀ K of binding, with 12 outer waters", "methods_and_checks": ["Single points in def2-TZVPD and SMD water, with any CCSD(T) in a local approximation (DLPNO) and near its basis limit, on B3LYP-D4's structures and vibrations of the lowest forms that a learned potential proposed, at 25 °C. Any CCSD(T) has ωB97M-V's outer waters. All methods share their arrangements, which scatter by about 6 kJ/mol a solute, so small differences between members may be chance. Against 553 binding constants that were measured, or follow from measured constants, ωB97M-V's values with 12 outer waters were 2.5 powers of ten off on average (50% of their mean size), with a mean error of +1.8. The other methods' average misses were: PBE0-D3(BJ) 3.3, r²SCAN-D4 2.9, CCSD(T) 2.5 (on 131). Between like-charged cases that differ only in the ion or the ligand, the 2741 changes were off by 67% of their measured mean size, and 92% of the 1754 of a power of ten or more had the right sign. Within one oxidation state, the 2708 changes were off by 67% of their measured mean size, and 92% of the 1736 of a power of ten or more had the right sign. The check of ωB97M-V, whose marks were 2 powers of ten, 50% and 85%, was missed."], "members": [{"member": "Cu", "note": "[Cu(C₃H₂O₄)(H₂O)₂]⁻ + C₃H₂O₄²⁻ ⇌ [Cu(C₃H₂O₄)₂(H₂O)]³⁻ + H₂O.", "ωB97M-V": -3.5, "PBE0-D3(BJ)": -2.8, "r²SCAN-D4": -3.0}, {"member": "Ag", "note": "[Ag(C₃H₂O₄)(H₂O)]⁻ + C₃H₂O₄²⁻ ⇌ [Ag(C₃H₂O₄)₂]³⁻ + H₂O.", "ωB97M-V": -5.3, "PBE0-D3(BJ)": -5.3, "r²SCAN-D4": -6.3}], "agreement": {"margin": 0.5, "all methods": {"on_each_member's_sign": {"agree": 2, "disagree": 0}, "on_each_pair's_order": {"agree": 1, "disagree": 0}}, "PBE0-D3(BJ) against ωB97M-V": {"on_each_member's_sign": {"agree": 2, "disagree": 0}, "on_each_pair's_order": {"agree": 1, "disagree": 0}, "mean_difference": 0.35, "mean_absolute_difference_as_percent_of_the_mean_size": 8.0, "mean_absolute_difference_in_changes_between_members_as_percent_of_their_mean_size": 38.9}, "r²SCAN-D4 against ωB97M-V": {"on_each_member's_sign": {"agree": 2, "disagree": 0}, "on_each_pair's_order": {"agree": 1, "disagree": 0}, "mean_difference": -0.25, "mean_absolute_difference_as_percent_of_the_mean_size": 17.0, "mean_absolute_difference_in_changes_between_members_as_percent_of_their_mean_size": 83.3}}}, {"quantity": "log₁₀ K of binding, with no outer waters", "methods_and_checks": ["Single points in def2-TZVPD and SMD water, with any CCSD(T) in a local approximation (DLPNO) and near its basis limit, on B3LYP-D4's structures and vibrations of the lowest forms that a learned potential proposed, at 25 °C. Each species' form was chosen by ωB97M-V, allowing for outer waters, and so needn't be its lowest without them, or in another method. Against 553 binding constants that were measured, or follow from measured constants, ωB97M-V's values with no outer waters were 9.3 powers of ten off on average (185% of their mean size), with a mean error of +9.3. The other methods' average misses were: PBE0-D3(BJ) 10.0, r²SCAN-D4 10.1, LC-ωPBE-D3(BJ) 10.4, CCSD(T) 9.1 (on 188). Between like-charged cases that differ only in the ion or the ligand, the 2741 changes were off by 121% of their measured mean size, and 93% of the 1754 of a power of ten or more had the right sign. Within one oxidation state, the 2708 changes were off by 120% of their measured mean size, and 93% of the 1736 of a power of ten or more had the right sign. The check of ωB97M-V, whose marks were 2 powers of ten, 50% and 85%, was missed."], "members": [{"member": "Cu", "note": "[Cu(C₃H₂O₄)(H₂O)₂]⁻ + C₃H₂O₄²⁻ ⇌ [Cu(C₃H₂O₄)₂(H₂O)]³⁻ + H₂O.", "ωB97M-V": 3.2, "PBE0-D3(BJ)": 3.9, "r²SCAN-D4": 4.9, "LC-ωPBE-D3(BJ)": 3.8}, {"member": "Ag", "note": "[Ag(C₃H₂O₄)(H₂O)₂]⁻ + C₃H₂O₄²⁻ ⇌ [Ag(C₃H₂O₄)₂]³⁻ + 2 H₂O.", "ωB97M-V": 2.9, "PBE0-D3(BJ)": 3.8, "r²SCAN-D4": 4.3, "LC-ωPBE-D3(BJ)": 3.6}], "agreement": {"margin": 0.5, "all methods": {"on_each_member's_sign": {"agree": 2, "disagree": 0}, "on_each_pair's_order": {"agree": 0, "disagree": 0, "too_close_to_tell": 1}}, "PBE0-D3(BJ) against ωB97M-V": {"on_each_member's_sign": {"agree": 2, "disagree": 0}, "on_each_pair's_order": {"agree": 0, "disagree": 0, "too_close_to_tell": 1}, "mean_difference": 0.8, "mean_absolute_difference_as_percent_of_the_mean_size": 26.2, "mean_absolute_difference_in_changes_between_members_as_percent_of_their_mean_size": null}, "r²SCAN-D4 against ωB97M-V": {"on_each_member's_sign": {"agree": 2, "disagree": 0}, "on_each_pair's_order": {"agree": 0, "disagree": 0, "too_close_to_tell": 1}, "mean_difference": 1.55, "mean_absolute_difference_as_percent_of_the_mean_size": 50.8, "mean_absolute_difference_in_changes_between_members_as_percent_of_their_mean_size": null}, "LC-ωPBE-D3(BJ) against ωB97M-V": {"on_each_member's_sign": {"agree": 2, "disagree": 0}, "on_each_pair's_order": {"agree": 0, "disagree": 0, "too_close_to_tell": 1}, "mean_difference": 0.65, "mean_absolute_difference_as_percent_of_the_mean_size": 21.3, "mean_absolute_difference_in_changes_between_members_as_percent_of_their_mean_size": null}}}, {"quantity": "the product's shortest bond from the centre to that ligand, in Å", "methods_and_checks": ["B3LYP-D4 in C-PCM water, with no outer waters. Each species' form was chosen by ωB97M-V, allowing for outer waters, and so needn't be its lowest without them, or in another method."], "members": [{"member": "Cu", "note": "In [Cu(C₃H₂O₄)₂(H₂O)]³⁻.", "B3LYP-D4": 1.913}, {"member": "Ag", "note": "In [Ag(C₃H₂O₄)₂]³⁻.", "B3LYP-D4": 2.13}]}]}